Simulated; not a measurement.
{"formula": "C25H25BrO5", "space_group": "P1", "property": "band gap", "method": {"name": "HSE06, without phonons or spin–orbit coupling, but for the values that name the coupling", "program": "dft", "known_error": "In our tests on crystals of molecules or rare-gas atoms, HSE06's gap was 2 to 4.6 eV narrower than our G₀W₀'s and 3.8 narrower than one measured band gap, though 0.3 above one edge of absorption."}, "notes": ["Coordinates of k are in the reciprocal axes of the conventional cell."], "values": {"band_gap_eV": 4.18, "gap_type": "indirect, but nearly direct", "valence_top_at": "zone-boundary point k = (0.5, 0.5, 0.5)", "conduction_bottom_at": "zone-boundary point k = (0.5, 0.5, 0)", "least_direct_gap_eV": 4.19, "least_direct_gap_at": "zone-boundary point k = (0.5, 0.5, 0.5)", "band_gap_with_spin_orbit_eV": 4.18}, "structure": {"cell": {"a": 6.301, "b": 9.679, "c": 9.964, "alpha": 69.32, "beta": 75.98, "gamma": 79.95}, "sites": [["C", "1a", 0, 0, 0], ["C", "1a", -0.0109, 0.7378, 0.8104], ["C", "1a", 0.0141, 0.5066, 0.7696], ["C", "1a", 0.0394, 0.8022, 0.2413], ["C", "1a", 0.0724, 0.9441, 0.8666], ["C", "1a", 0.1809, 0.6887, 0.8669], ["C", "1a", 0.2074, 0.0567, 0.7383], ["C", "1a", 0.2022, 0.4559, 0.8311], ["C", "1a", 0.2427, 0.8048, 0.907], ["C", "1a", 0.2551, 0.2697, 0.4269], ["C", "1a", 0.2889, 0.5473, 0.8799], ["C", "1a", 0.3224, 0.0297, 0.3742], ["C", "1a", 0.3545, 0.1093, 0.4733], ["C", "1a", 0.5942, 0.0913, 0.4855], ["C", "1a", 0.6275, 0.7136, 0.28], ["C", "1a", 0.6994, 0.8349, 0.1612], ["C", "1a", 0.7049, 0.1891, 0.8869], ["C", "1a", 0.7365, 0.4446, 0.1354], ["C", "1a", 0.7636, 0.638, 0.3785], ["C", "1a", 0.8455, 0.1404, 0.9784], ["C", "1a", 0.8611, 0.2277, 0.0722], ["C", "1a", 0.8975, 0.889, 0.8176], ["C", "1a", 0.9088, 0.8779, 0.1375], ["C", "1a", 0.9048, 0.6466, 0.7595], ["C", "1a", 0.9689, 0.6822, 0.3625], ["H", "1a", 0.0716, 0.6246, 0.4425], ["H", "1a", 0.0798, 0.2739, 0.4298], ["H", "1a", 0.1509, 0.0257, 0.0179], ["H", "1a", 0.1489, 0.0371, 0.3713], ["H", "1a", 0.1992, 0.8385, 0.226], ["H", "1a", 0.2786, 0.3285, 0.4966], ["H", "1a", 0.277, 0.3447, 0.8389], ["H", "1a", 0.3329, 0.3256, 0.3141], ["H", "1a", 0.3865, 0.9132, 0.4127], ["H", "1a", 0.4094, 0.081, 0.2627], ["H", "1a", 0.4359, 0.5113, 0.9264], ["H", "1a", 0.4672, 0.678, 0.2955], ["H", "1a", 0.6199, 0.1494, 0.5551], ["H", "1a", 0.5885, 0.8951, 0.0874], ["H", "1a", 0.6156, 0.539, 0.1048], ["H", "1a", 0.601, 0.2915, 0.8815], ["H", "1a", 0.65, 0.9735, 0.529], ["H", "1a", 0.6951, 0.1354, 0.3769], ["H", "1a", 0.6876, 0.1308, 0.8161], ["H", "1a", 0.7085, 0.3913, 0.2537], ["H", "1a", 0.7423, 0.8799, 0.896], ["H", "1a", 0.7566, 0.6825, 0.7141], ["H", "1a", 0.9023, 0.4792, 0.0966], ["H", "1a", 0.8622, 0.9629, 0.7124], ["H", "1a", 0.9518, 0.4333, 0.7307], ["O", "1a", 0.2237, 0.0261, 0.6162], ["O", "1a", 0.2947, 0.1522, 0.7509], ["O", "1a", 0.3985, 0.8002, 0.9609], ["O", "1a", 0.7084, 0.3444, 0.0645], ["O", "1a", 0.9995, 0.198, 0.1468], ["Br", "1a", 0.6587, 0.4722, 0.5393]], "relaxed_in": "r²SCAN+rVV10", "starting_structure": "a measured one from the Crystallography Open Database"}, "ground_state": {"method": "r²SCAN+rVV10", "program": "dft", "energy_above_hull_meV_per_atom": 193, "band_gap_eV": 3.36, "magnetic_order": "none"}, "notes_on_the_results": {"notes": ["Spin–orbit coupling doesn't change the gap in r²SCAN on this structure, and so is taken not to change HSE06's.", "The remaining notes are on the crystal's structure and ground state.", "Its volume ends 5% smaller than in the measured structure from which it began. The calculation leaves out thermal and zero-point expansion."]}, "run_times": {"this_property": ["HSE06 single point with band energies (56 atoms, 12 k-points, bands at 6 k-points): 36 s on 16 vCPUs (AMD EPYC).", "r²SCAN single point, 2 runs (56 atoms): 18 s (72 k-points) and 27 s (24 k-points) on 16 vCPUs.", "r²SCAN single point with band energies, 2 runs (56 atoms, 24 k-points): 26 s (bands at 45 k-points) and 30 s (bands at 86 k-points) on 16 vCPUs (AMD EPYC).", "r²SCAN+SOC single point with band energies (56 atoms, 24 k-points, with a search for the band edges over many further k-points): 2.0 min on 16 vCPUs (AMD EPYC).", "Together these used 68 vCPU-minutes.", "Of these, the runs added for a study of the band edges with spin–orbit coupling (methods run: r²SCAN, r²SCAN+SOC) used 59 vCPU-minutes.", "A calculation may also rest on runs that weren't added for it."]}}